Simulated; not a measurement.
{"formula": "Mg3Rh3As", "space_group": "R-3m", "property": "band gap", "method": {"name": "HSE06, without phonons or spin–orbit coupling", "program": "dft", "known_error": "In our tests HSE06 closed several narrow gaps, of up to 0.3 eV, and an optical one of 0.75 eV. A zero can also be false where the real crystal has a lower symmetry."}, "structure": {"cell": {"a": 8.473, "c": 5.413}, "sites": [["Mg", "9d", 0.5, 0, 0.5], ["Rh", "9e", 0.5, 0, 0], ["As", "3b", 0, 0, 0.5]], "relaxed_in": "r²SCAN", "starting_structure": "a calculated one from the Alexandria database"}, "values": {"band_gap_eV": 0.0}, "ground_state": {"method": "r²SCAN", "program": "dft", "energy_above_hull_meV_per_atom": 87, "band_gap_eV": 0.0, "magnetic_order": "none"}, "run_times": {"this_property": ["HSE06 single point with band energies (7 atoms, 5×5×5 k-mesh, bands at 10 k-points): 28 s on 16 vCPUs (AMD EPYC)."]}}